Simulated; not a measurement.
{"material": "amorphous SiO₂/largely crystalline HfO₂ with an oxide layer of Tb, at 10.9×10¹⁴ cations/cm²", "family": "thinner and thicker dipole layers between amorphous silica and largely crystalline hafnia", "design": {"dopant": "Tb", "codopant": null, "share": 50, "cations": 12}, "added_cations_1e14_per_cm2": {"Tb": 10.88}, "method": "Learned potentials made this structure. NEP89 quenched the two films, and PET-MAD relaxed them, and then, with every mass set to 25 u, melted the middle of the stack at 5000 K, held it at 3200 K for 4.5 ps, cooled it to 1400 K in 9 ps and then to 100 K, and relaxed it. r²SCAN in our DFT code at 500 eV (PAW, Γ point, dipole correction) then relaxed it for up to 12 steps, towards 0.12 eV/Å. Atoms tagged 0 stayed where the potentials put them, and those tagged 2 moved as one body. The undoped stacks' and crystalline oxides' values were calculated beforehand in our DFT code, with the same PAW files. A threshold shift is the vacuum step of a blank, which is the same stack with a layer of HfO₂, less this stack's. The learned potential is poor for open 4f shells, so it melted Y in place of Tb, and only the DFT relaxation tells the two apart. There Tb is trivalent, with its 4f electrons held in the core, so their levels are left out of the gap. The blank's layer has as many cations as this one. What HSE06 adds to the blank is taken from a blank with eight. No cell was tested for whether bonds still join the silica to the hafnia.", "check_against_measurements": "At this dose the method failed its check. With La, Al and Y, mean shifts from the blank were 0.37 V off, where predicting no shift gives 0.29, though the three came out in the measured order. From the stack with no layer, which wasn't the check's zero, they were 0.20 V off. The measured values were interpolated or scaled from other doses, and the other elements and quantities are unchecked at this one. No measured shift was compared for Tb.", "limits": "There is no silicon channel, gate metal or fixed charge, and the layer was put at the interface by hand. The potentials have no explicit long-range electrostatics. PET-MAD's energies favour large dipoles more than r²SCAN's do, so it probably exaggerates differences between layers. The slab's free faces can set its gap. The melt's height is fixed by an assumed volume for each oxide, which the added thickness mostly repeats.", "note": "This is one small glass. Its step scatters from glass to glass by 0.6 to 1.2 V, depending on the layer, so only the mean of many is a prediction. A state's shares are as our DFT code divides it among the atoms, and another division would give other shares.", "caution": "Some of these results are doubtful; see the notes after them.", "zero_of_the_shifts": "The blank only adds HfO₂ to HfO₂, which should shift nothing, yet its vacuum step lies 0.41 ± 0.05 V from that of the stack with no layer, for an unknown cause. So the zero of these shifts is unsure by about that much, and those from the blank were mostly more negative than the measured ones.", "threshold_shift_of_all_cells_V": {"mean": -0.633, "standard_error": 0.089, "cells": 128, "mean_from_the_stack_with_no_layer": -0.223}, "r2SCAN": {"vacuum_step_hafnia_less_silica_eV": -0.45, "slab_gap_eV": 4.257, "highest_filled_state_shares": {"O": 0.95, "Si": 0.01, "Hf": 0.02, "Tb": 0.02}, "lowest_empty_state_shares": {"O": 0.62, "Si": 0.1, "Hf": 0.03, "Tb": 0.25}, "threshold_shift_V": -1.679, "largest_force_left_eV_per_angstrom": 0.782, "dopants": {"Tb": {"effective_coordination_number": 5.43, "oxygen_bond_angstrom": 2.268, "share_of_its_oxygens_on_Si": 0.42, "share_of_its_oxygens_on_Hf": 0.53}}, "Si_O_Si_bridges": 41, "oxygens_on_one_Si": 14, "O_O_bonds": 0}, "structure_from_the_learned_potentials": {"cell_angstrom": [10.5, 10.5, 31.0], "elements": "O Si O O O O O O O O O O O Si Si Si O O Si Si O O O O Si Si O Si Si O Si O Si O O O O Si O Si Si O O O Si O O O O O Si O O O O O O O Si O Si O Si O O Si Si Si Si O O O O Hf O O O Hf O O O Hf O O Hf O O Hf Hf O O Hf O O O O Hf O O O O Hf Hf O Hf O Hf Hf O Hf O O O Hf O O Hf O O Hf O O O Hf Hf O Hf O O O O Hf Hf O O Hf O O O O O Hf O O Tb O O O O O O Tb O O Tb O O O O O O O O Tb Tb Tb Tb Tb Tb Tb O O Tb Tb", "tags": "100110001110111100110010000011100110110001111101011010011110000111001100121121222111221122211111122121222221211212221121221121112212211221112221111111111111111111111111111111", "positions_angstrom": [[3.512, 9.812, 13.505], [8.002, 7.991, 6.279], [7.133, 3.147, 7.65], [8.011, 6.385, 9.563], [10.24, 3.764, 10.342], [8.863, 3.274, 5.742], [6.727, 7.056, 5.892], [1.797, 2.548, 8.729], [10.208, 7.961, 12.658], [3.466, 2.729, 14.053], [0.335, 6.973, 17.976], [3.029, 1.208, 6.815], [8.7, 10.02, 12.384], [4.839, 10.059, 12.658], [0.51, 3.22, 16.715], [5.149, 6.408, 14.673], [7.755, 9.486, 5.617], [6.931, 1.698, 5.393], [3.755, 2.3, 12.567], [1.231, 8.089, 12.106], [6.109, 5.636, 8.025], [7.339, 0.576, 7.754], [4.476, 3.518, 11.739], [2.779, 5.827, 8.631], [5.842, 5.8, 6.438], [6.678, 1.872, 8.52], [9.803, 2.257, 8.198], [6.895, 0.259, 6.195], [4.466, 8.869, 9.689], [2.213, 9.32, 15.761], [2.931, 8.66, 14.504], [10.271, 7.116, 8.41], [10.006, 3.238, 6.879], [0.529, 0.82, 13.236], [3.59, 5.85, 11.06], [5.298, 10.439, 6.197], [6.112, 5.306, 10.737], [4.789, 5.076, 11.748], [10.113, 4.796, 7.325], [2.876, 5.554, 7.031], [8.895, 7.682, 9.069], [7.114, 2.023, 10.063], [8.495, 4.75, 13.281], [4.792, 9.654, 11.054], [8.863, 8.531, 11.847], [2.565, 1.591, 11.734], [8.03, 8.326, 7.864], [1.275, 6.885, 10.961], [1.516, 6.285, 6.446], [1.485, 9.569, 11.52], [1.2, 0.684, 11.804], [4.183, 9.732, 8.363], [6.228, 9.689, 13.295], [0.881, 2.665, 6.23], [4.234, 6.1, 6.307], [9.177, 8.689, 10.252], [4.2, 7.715, 14.92], [3.087, 8.095, 9.818], [2.607, 6.595, 10.049], [3.01, 3.944, 6.838], [10.464, 6.344, 6.986], [6.355, 4.455, 5.623], [4.367, 0.51, 7.4], [9.894, 2.65, 15.673], [0.329, 1.202, 10.512], [6.359, 6.312, 9.45], [2.219, 2.569, 7.149], [7.271, 3.165, 6.037], [0.305, 2.49, 9.508], [5.659, 7.747, 9.539], [9.401, 7.14, 5.98], [5.075, 1.674, 8.303], [5.826, 1.859, 19.71], [9.171, 10.064, 25.179], [2.456, 1.747, 19.836], [0.403, 6.882, 21.875], [5.671, 8.601, 23.786], [9.04, 5.918, 21.567], [2.171, 0.824, 23.599], [2.172, 3.349, 23.787], [7.422, 0.858, 25.555], [7.38, 8.44, 20.08], [3.986, 7.166, 18.11], [8.957, 6.963, 19.87], [7.42, 7.482, 24.075], [3.919, 6.108, 25.546], [7.376, 1.962, 21.93], [3.831, 3.316, 20.201], [2.171, 10.066, 25.18], [3.922, 8.916, 25.606], [9.169, 0.818, 23.596], [5.645, 0.549, 21.355], [3.89, 4.654, 21.775], [8.828, 5.524, 15.987], [3.915, 9.903, 21.426], [5.669, 4.325, 20.093], [7.599, 3.362, 20.35], [3.921, 0.858, 25.55], [2.171, 8.599, 23.788], [5.031, 5.688, 13.209], [5.672, 6.075, 23.594], [2.28, 5.894, 21.543], [3.921, 2.233, 24.08], [9.171, 3.344, 23.79], [5.671, 4.818, 25.176], [7.418, 3.668, 25.605], [3.92, 7.484, 24.077], [6.032, 1.49, 17.682], [7.42, 8.916, 25.602], [3.981, 8.289, 19.868], [4.022, 1.965, 21.889], [0.422, 3.665, 25.605], [5.744, 6.992, 19.979], [5.672, 10.067, 25.179], [9.173, 8.595, 23.787], [0.418, 6.106, 25.555], [9.148, 0.494, 21.358], [0.515, 9.927, 21.412], [9.174, 6.068, 23.594], [2.204, 0.542, 21.446], [2.165, 6.072, 23.596], [3.922, 3.668, 25.605], [1.988, 4.439, 20.114], [9.062, 5.957, 17.905], [0.42, 7.479, 24.08], [3.925, 7.212, 21.868], [5.649, 5.767, 21.567], [7.331, 9.921, 21.581], [0.422, 8.915, 25.607], [7.42, 6.109, 25.547], [7.408, 7.392, 17.811], [2.171, 4.816, 25.178], [7.42, 2.231, 24.081], [9.525, 4.262, 20.659], [8.785, 8.856, 15.144], [0.421, 2.23, 24.079], [5.671, 3.35, 23.785], [7.403, 7.284, 21.919], [7.38, 4.721, 21.87], [0.468, 1.929, 21.863], [5.674, 0.824, 23.598], [9.171, 4.816, 25.179], [0.419, 0.856, 25.551], [4.203, 1.228, 17.028], [9.41, 0.428, 14.501], [7.216, 0.268, 16.827], [3.881, 4.127, 18.249], [4.828, 5.353, 15.848], [8.929, 1.815, 19.84], [2.07, 7.73, 13.449], [7.944, 1.86, 13.777], [0.424, 2.836, 19.721], [10.426, 4.201, 17.925], [4.984, 1.206, 12.497], [8.018, 3.593, 15.127], [7.719, 4.593, 18.626], [2.251, 7.049, 19.964], [9.032, 9.577, 19.779], [6.649, 6.946, 14.847], [7.938, 7.251, 12.11], [5.684, 9.577, 19.562], [6.258, 3.078, 16.561], [2.353, 9.517, 19.263], [8.59, 4.826, 11.225], [2.186, 5.769, 18.038], [0.374, 8.306, 19.849], [6.937, 8.773, 16.14], [7.192, 0.998, 12.023], [5.684, 5.61, 18.103], [8.751, 6.815, 14.222], [1.801, 4.106, 16.246], [1.006, 1.869, 17.519], [3.892, 3.344, 16.034], [2.384, 0.188, 17.476]]}, "structure_after_r2SCAN": {"cell_angstrom": [10.5, 10.5, 31.0], "elements": "O Si O O O O O O O O O O O Si Si Si O O Si Si O O O O Si Si O Si Si O Si O Si O O O O Si O Si Si O O O Si O O O O O Si O O O O O O O Si O Si O Si O O Si Si Si Si O O O O Hf O O O Hf O O O Hf O O Hf O O Hf Hf O O Hf O O O O Hf O O O O Hf Hf O Hf O Hf Hf O Hf O O O Hf O O Hf O O Hf O O O Hf Hf O Hf O O O O Hf Hf O O Hf O O O O O Hf O O Tb O O O O O O Tb O O Tb O O O O O O O O Tb Tb Tb Tb Tb Tb Tb O O Tb Tb", "tags": "100110001110111100110010000011100110110001111101011010011110000111001100121121222111221122211111122121222221211212221121221121112212211221112221111111111111111111111111111111", "positions_angstrom": [[3.368, 9.644, 13.3], [8.002, 7.991, 6.279], [7.133, 3.147, 7.65], [8.031, 6.348, 9.591], [10.328, 3.654, 10.337], [8.863, 3.274, 5.742], [6.727, 7.056, 5.892], [1.797, 2.548, 8.729], [9.961, 7.728, 12.424], [3.27, 2.794, 13.673], [0.726, 6.622, 17.482], [3.029, 1.208, 6.815], [8.691, 10.017, 12.355], [4.743, 10.026, 12.602], [0.695, 2.986, 16.3], [5.008, 6.085, 14.528], [7.755, 9.486, 5.617], [6.931, 1.698, 5.393], [3.594, 2.226, 12.264], [1.012, 7.933, 11.967], [6.109, 5.636, 8.025], [7.339, 0.576, 7.754], [4.286, 3.39, 11.322], [2.779, 5.827, 8.631], [5.842, 5.8, 6.438], [6.678, 1.872, 8.52], [9.803, 2.257, 8.198], [6.895, 0.259, 6.195], [4.464, 8.842, 9.67], [2.325, 8.963, 15.633], [2.869, 8.414, 14.253], [10.271, 7.116, 8.41], [10.006, 3.238, 6.879], [0.513, 0.649, 13.211], [3.576, 5.918, 11.132], [5.298, 10.439, 6.197], [6.019, 5.213, 10.6], [4.72, 4.913, 11.603], [10.113, 4.796, 7.325], [2.876, 5.554, 7.031], [8.895, 7.682, 9.069], [7.183, 2.184, 10.042], [8.306, 4.586, 12.838], [4.865, 9.697, 10.97], [8.645, 8.536, 11.783], [2.47, 1.358, 11.508], [8.03, 8.326, 7.864], [1.191, 6.774, 10.818], [1.516, 6.285, 6.446], [1.27, 9.409, 11.397], [1.071, 0.514, 11.735], [4.183, 9.732, 8.363], [6.109, 9.726, 13.318], [0.881, 2.665, 6.23], [4.234, 6.1, 6.307], [9.047, 8.748, 10.21], [4.154, 7.438, 14.412], [3.08, 8.089, 9.837], [2.599, 6.58, 10.047], [3.01, 3.944, 6.838], [10.464, 6.344, 6.986], [6.355, 4.455, 5.623], [4.367, 0.51, 7.4], [9.943, 2.392, 15.438], [0.212, 1.068, 10.432], [6.374, 6.321, 9.449], [2.219, 2.569, 7.149], [7.271, 3.165, 6.037], [0.335, 2.389, 9.495], [5.666, 7.747, 9.49], [9.401, 7.14, 5.98], [5.075, 1.674, 8.303], [6.214, 1.4, 19.19], [9.596, 9.541, 24.71], [2.864, 1.241, 19.317], [0.846, 6.38, 21.383], [6.096, 8.078, 23.317], [9.452, 5.396, 21.124], [2.596, 0.301, 23.13], [2.596, 2.826, 23.318], [7.846, 0.335, 25.086], [7.826, 7.935, 19.653], [4.564, 7.148, 17.528], [9.404, 6.452, 19.444], [7.845, 6.959, 23.607], [4.344, 5.585, 25.078], [7.758, 1.487, 21.444], [4.174, 2.884, 19.805], [2.596, 9.543, 24.712], [4.347, 8.393, 25.138], [9.594, 0.295, 23.127], [6.105, 0.089, 20.879], [4.333, 4.191, 21.371], [9.097, 5.332, 15.574], [4.4, 9.432, 20.992], [6.033, 3.84, 19.601], [7.996, 2.88, 19.869], [4.346, 0.335, 25.082], [2.596, 8.076, 23.319], [5.127, 5.245, 13.123], [6.096, 5.552, 23.125], [2.713, 5.423, 21.065], [4.346, 1.71, 23.611], [9.596, 2.821, 23.322], [6.096, 4.294, 24.707], [7.843, 3.145, 25.137], [4.344, 6.962, 23.608], [6.318, 1.414, 17.173], [7.845, 8.393, 25.133], [4.448, 7.869, 19.482], [4.416, 1.477, 21.404], [0.847, 3.142, 25.137], [6.121, 6.503, 19.528], [6.097, 9.544, 24.71], [9.597, 8.072, 23.319], [0.843, 5.583, 25.087], [9.582, -0.005, 20.898], [0.911, 9.41, 21.045], [9.599, 5.545, 23.126], [2.616, 0.01, 20.957], [2.59, 5.55, 23.128], [4.346, 3.144, 25.136], [2.325, 3.852, 19.923], [9.48, 5.584, 17.497], [0.845, 6.956, 23.612], [4.35, 6.748, 21.421], [6.059, 5.271, 21.103], [7.757, 9.445, 21.13], [0.846, 8.392, 25.138], [7.845, 5.586, 25.078], [7.829, 7.096, 17.548], [2.595, 4.294, 24.71], [7.845, 1.708, 23.612], [9.879, 3.742, 20.211], [8.615, 8.581, 14.959], [0.846, 1.707, 23.611], [6.096, 2.827, 23.316], [7.83, 6.765, 21.459], [7.77, 4.219, 21.386], [0.89, 1.401, 21.372], [6.098, 0.301, 23.13], [9.596, 4.293, 24.71], [0.844, 0.333, 25.082], [4.53, 0.888, 16.609], [9.278, 0.217, 14.479], [7.521, 0.161, 16.395], [4.076, 3.854, 17.887], [4.392, 5.125, 15.636], [9.324, 1.316, 19.377], [1.826, 7.58, 13.316], [7.929, 1.729, 13.597], [0.82, 2.386, 19.262], [10.648, 3.828, 17.598], [4.85, 1.183, 12.446], [8.14, 3.491, 14.789], [8.04, 4.133, 18.085], [2.802, 6.488, 19.38], [9.481, 9.074, 19.34], [6.49, 6.482, 15.014], [7.461, 7.537, 12.084], [6.154, 9.104, 19.08], [6.271, 3.065, 16.055], [2.72, 9.109, 19.046], [8.309, 4.144, 10.785], [2.734, 5.713, 17.223], [0.824, 7.789, 19.465], [6.896, 8.52, 16.167], [7.084, 0.856, 11.963], [6.032, 5.191, 17.614], [8.512, 6.641, 13.906], [1.848, 4.002, 15.751], [1.495, 1.675, 16.95], [3.829, 2.974, 15.688], [2.717, -0.122, 17.263]]}, "notes_on_the_results": {"known_limit": "Where our DFT code holds a lanthanide's 4f shell in the core, it uses pslibrary's PAW files with an added f projector. That projector was set by agreement with VASP, so a repeat in VASP isn't wholly independent. "}, "run_times": ["melt and quench of 2 cells with the learned potential PET-MAD, 64 runs (174 atoms): 2,714 to 5,619 s each on 4 vCPUs (AMD EPYC, Intel Xeon).", "r²SCAN relaxation in our DFT code, 128 runs (174 atoms): 144 to 793 s each on 16 vCPUs (AMD EPYC, Intel Xeon).", "HSE06 single point in our DFT code, 4 runs (174 atoms): 538 to 1,112 s each on 16 vCPUs (AMD EPYC, Intel Xeon)."]}